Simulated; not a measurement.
{"formula": "SrMoO4", "space_group": "I4_1/a", "property": "an insulator's gap by self-consistent GW, with excitons in the screening", "method": {"name": "QSGW with the vertex, starting from the crystal as relaxed in r²SCAN", "program": "VASP 6.6.1; our DFT code", "as_run": ["QSGW with the vertex, by VASP on top of our DFT code's G₀W₀, on the structure that r²SCAN relaxed in our DFT code, without spin–orbit coupling or phonons. Starting from HSE06, the levels and orbitals are iterated in both G and the screening, first plainly and then with the attraction between electrons and holes in the screening."], "by_quantity": ["band gap, least direct gap: QSGW with the vertex"], "in_general": "Quasiparticle self-consistent GW, with a vertex that adds the attraction between electrons and holes to its screening, and so removes most of plain QSGW's excess. A like method missed measured gaps by 0.3 eV on average over 101 crystals (Großmann and colleagues, 2025). Spin–orbit coupling and phonons, which both narrow gaps, are left out. Our DFT code calculates the first step and VASP the further cycles. Our own scripts extrapolate the first step in plane waves and k-points, add the cycles' change, corrected for their coarse mesh, and interpolate onto denser bands.", "caveats": ["The vertex's step is from 8 k-points, with 38 filled bands and 32 empty ones. The numerical error is about ±0.32 eV, its largest part from the vertex's bands and cycles."]}, "notes": ["QSGW with the vertex, by VASP on top of our DFT code's G₀W₀, on the structure that r²SCAN relaxed in our DFT code, without spin–orbit coupling or phonons. Starting from HSE06, the levels and orbitals are iterated in both G and the screening, first plainly and then with the attraction between electrons and holes in the screening.", "The attraction between electrons and holes makes the electrons screen more strongly, and that is what narrows the gap."], "caution": "Some of these results are doubtful; see the notes after them.", "structure": {"origin_choice": 2, "cell": {"a": 5.411, "c": 11.987}, "sites": [["Sr", "4a", 0, 0.25, 0.125], ["Mo", "4b", 0, 0.25, 0.625], ["O", "16f", 0.138, 0.0137, 0.7065]], "relaxed_in": "r²SCAN", "starting_structure": "a measured one from the Crystallography Open Database"}, "values": {"band_gap_by_QSGW_with_the_vertex_in_eV": 6.91, "least_direct_gap_by_QSGW_with_the_vertex_in_eV": 6.91}, "notes_on_the_results": {"notes": ["Band gap by QSGW with the vertex: 6.91 eV, direct, at Γ. Other k-points, in another valley or along a flat band, lie so near an edge in energy that whether the gap is direct is too close to tell.", "Between the two edge states HSE06 gives a gap of 5.25 eV, one step of GW from it gives 6.58, QSGW gives 7.34 and QSGW with the vertex gives 6.91."], "on_the_method": {"uncertainty_of_the_calculation": {"band gap": "0.32 eV"}}}, "run_times": {"this_calculation": ["Our DFT code, G₀W₀@HSE06 quasiparticle energies with their ground state (12 atoms, 16 k-points, 446 bands, 100 eV screening cutoff): 5.4 min on 4 vCPUs (Intel Xeon).", "Our DFT code, G₀W₀@HSE06 quasiparticle energies with their ground state (12 atoms, 32 k-points, 446 bands, 100 eV screening cutoff): 4.2 min on 16 vCPUs (Intel Xeon).", "Our DFT code, G₀W₀@r²SCAN quasiparticle energies with their ground state, 3 runs (12 atoms, 4 k-points): from 23 s (446 bands, 100 eV screening cutoff) to 3.4 min (892 bands, 165 eV screening cutoff) on 4 vCPUs (Intel Xeon), summing to 4.6 min.", "Our DFT code, G₀W₀@r²SCAN quasiparticle energies with their ground state (12 atoms, 4 k-points, 1,718 bands, 260 eV screening cutoff): 3.5 min on 16 vCPUs (AMD EPYC).", "Our DFT code, r²SCAN single point with band energies (12 atoms, 75 k-points, bands at 5 k-points): 3 s on 4 vCPUs (Intel Xeon)."]}}